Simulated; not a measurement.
{"property": "XPS core-level shifts at a defect", "host": "rutile TiO₂", "formula": "TiO2", "space_group": "P4_2/mnm", "defect": "Al on a site of Ti next to F on a site of O", "symbol": "Al_Ti–F_O(0)", "charge": 0, "series": ["Core-level shifts of Al in rutile TiO₂", "Core-level shifts of F in rutile TiO₂", "Core-level shifts of the host's atoms around a guest on a site of Ti next to F on a site of O in rutile TiO₂"], "method": "Every value is calculated by DFT, and not measured, in the plane-wave PAW program VASP 6.6.1. The cell has 144 sites, on a lattice from r²SCAN in our DFT code, with one mean-value k-point, a cutoff of 410 eV and the PAW files Al_GW, F, O and Ti_sv. The start is the lowest state of this charge in an earlier search of many sites, shapes and spins, in r²SCAN and HSE06. Its relaxation is in the meta-GGA r²SCAN, as a closed shell. That state's bonds, charges and core levels are used to choose at most three atoms, within 5.5 Å of the defect. On that structure, r²SCAN, the screened hybrid HSE06 and the GGA PBEsol give each one's binding energy as the difference of two total energies (ΔSCF), without and with a whole core hole. Its electron leaves the cell, the valence electrons relax, and the atoms and the other core electrons are held. The hole has no spin, and there is no spin–orbit coupling. Such an energy holds a constant of the PAW file, so only its shift is given, from a reference in the same supercell. Our own code aligns each cell with the perfect one by its far atoms' core levels, and takes out the potential of a charged defect's images, as Kumagai and Oba's point charges (Phys. Rev. B 89, 195205) in the crystal's calculated static permittivity. Bader charges are from critic2, with the smooth valence density summed in the whole density's basins, so they can differ from all-electron ones. The warm-ups start from neutral atoms' density, which in a charged cell draws a harmless warning from VASP's mixer (BRMIX).", "definitions": "A positive shift is to a higher binding energy. It's that between two peaks of one sample, with one Fermi level, in the limit of few defects. A defect that moves the Fermi level also moves all the peaks together, which isn't counted. A charged defect's own potential is counted, with no screening by free carriers or by a nearby defect of the other sign. The initial-state part is from the Kohn–Sham core level in the ground state, and the screening part is the rest, which is negative where the electrons screen the hole better than at the reference. The final state is the one that an SCF with a closed shell reached, and there are no satellites, widths or intensities. Few atoms lie beside a dilute defect, so a shift doesn't show that its peak could be seen. A small v is a vacancy.", "lab_check": "This method missed its lab check, whose mark was a mean miss of 25%. On 36 shifts of a host's atom with one or two known bonds changed, r²SCAN's mean miss was 0.63 eV, or 56% of the measured shifts' mean size (59% in HSE06 and 52% in PBEsol). Of the 34 that were measured at 0.3 eV or more, it gave 33 the right sign and 1 almost no shift, but it gave the smaller shift of Si–H in silicon the wrong sign. All are lines of O, C, Si, Ge or As, so no metal's line was checked, and none was measured at a lone defect in a bulk crystal. They are of the same bond at a surface, at an interface or in a film, where its strain, screening and charge differ. Our shift was too large in 13 of the 14 where our defect was charged (mostly O–H), and too small in 15 of the 22 where it was neutral. On 6 shifts between two forms of a guest, mostly in heavily doped or implanted samples, r²SCAN's mean miss was 2.55 eV (89%), with every sign right. Most of that miss is from two shifts in SiO₂ between forms of opposite charge, which it made about 2.5 times too large.", "known_error": "In our tests in r²SCAN, a cell about twice as large moved 35 shifts at 16 charged defects by a mean 0.02 eV (1.5% of their mean size) and at most 0.08, and 12 shifts at 6 neutral ones by a mean 0.04 eV (6%) and at most 0.15, at a deep defect in silicon. A cutoff of 600 eV with harder PAW files for the light elements moved 20 shifts by a mean 0.01 eV (0.7%). Like atoms' core levels in the perfect cells differ by up to 0.04 eV, and mostly by under 0.01, so a shift of under 0.1 eV means little. Searching 61 defects again, with three times the random moves, found a lower state at 7 of their 183 stable charges (4%).", "notes": ["A list of an atom's neighbours stops at twelve or fourteen, and may skip mere contacts, so more atoms can lie within its range of lengths.", "In our tests on a few gas molecules, the frozen core of this PAW file for Al put two Al 2p shifts a mean 0.15 eV (12%) off all-electron ΔSCF's in PySCF."], "lines": [{"line": "Al 2p", "atom": "Al1", "which": "the defect's own Al", "neighbours_in_r²SCAN": "5 O at 1.87 to 1.94 Å and 1 F at 1.91 Å", "Bader_charge_in_r²SCAN_e": 2.53, "against": "the line of Al_Ti(-1) in the same crystal", "shift_eV": {"r²SCAN": 0.23, "HSE06": 0.26, "PBEsol": 0.21}, "agreement_between_methods": "The three methods agree on the sign. They span 0.05 eV, or 21% of their mean size.", "parts_in_r²SCAN_eV": {"initial_state": 0.16, "screening": 0.07}, "alignment_and_images_included_in_r²SCAN_eV": -0.03, "reference_sites_in_r²SCAN": [{"neighbours": "6 O at 1.91 to 1.95 Å", "Bader_charge_e": 2.52}]}, {"line": "F 1s", "atom": "F2", "which": "the defect's own F", "neighbours_in_r²SCAN": "1 Al at 1.91 Å, 2 Ti at 2.16 to 2.18 Å and 1 O at 2.47 Å", "Bader_charge_in_r²SCAN_e": -0.84, "against": "the line of F_O(+1) in the same crystal", "shift_eV": {"r²SCAN": 0.25, "HSE06": 0.17, "PBEsol": 0.28}, "agreement_between_methods": "The three methods agree on the sign. They span 0.11 eV, or 47% of their mean size.", "parts_in_r²SCAN_eV": {"initial_state": 0.01, "screening": 0.24}, "alignment_and_images_included_in_r²SCAN_eV": -0.03, "reference_sites_in_r²SCAN": [{"neighbours": "3 Ti at 2.11 to 2.12 Å and 1 O at 2.54 Å", "Bader_charge_e": -0.78}]}, {"line": "Ti 2p", "atom": "Ti9", "which": "the Ti whose bonds the defect changes most, or one of several such, which is on or near a site of its own, 2.2 Å from the nearest part of the defect", "neighbours_in_r²SCAN": "5 O at 1.83 to 1.95 Å and 1 F at 2.18 Å", "Bader_charge_in_r²SCAN_e": 2.32, "against": "the line of Ti in the perfect crystal", "shift_eV": {"r²SCAN": -0.07, "HSE06": -0.11, "PBEsol": -0.07}, "agreement_between_methods": "The three methods don't settle the sign, as at least one is within 0.1 eV of zero. They span 0.04 eV.", "parts_in_r²SCAN_eV": {"initial_state": -0.15, "screening": 0.08}, "alignment_and_images_included_in_r²SCAN_eV": -0.05, "reference_sites_in_r²SCAN": [{"neighbours": "6 O at 1.95 to 1.98 Å", "Bader_charge_e": 2.34}]}], "structure_in_r²SCAN": {"shape": "One Al lies on a 6-fold site of Ti, with 5 O at 1.87 to 1.94 Å and 1 F at 1.91 Å. One F lies on a 3-fold site of O, with 1 Al at 1.91 Å, 2 Ti at 2.16 to 2.18 Å and 7 O at 2.47 to 2.80 Å. Those two atoms are 1.91 Å apart.", "largest_force_eV_per_Å": 0.03, "triplet_above_the_closed_shell_at_this_structure_and_k_point_eV": 2.4, "nearest_and_most_shifted_atoms": {"columns": "atom, x, y and z (Å from the defect's middle), Bader charge (e), and initial-state shift (eV; Al 2p, F 1s, O 1s and Ti 2p) from its own site in the perfect crystal, or for one of the defect's own atoms from its reference", "rows": ["Al1 0.458 -0.456 -0.704 +2.53 +0.16", "F2 -0.458 0.456 0.705 -0.84 +0.01", "O3 1.313 -1.325 -2.120 -1.28 -0.21", "O4 1.290 -1.294 0.762 -1.29 -0.21", "O5 -0.456 0.450 -2.099 -1.27 -0.23", "O6 1.786 0.947 -0.673 -1.25 -0.18", "O7 -0.949 -1.788 -0.667 -1.25 -0.17", "Ti8 0.512 -0.538 2.361 +2.33 -0.05", "Ti9 -1.996 1.994 0.787 +2.32 -0.15", "O10 -2.769 0.972 -0.662 -1.17 -0.03", "O11 -0.975 2.766 -0.664 -1.17 -0.03", "O12 1.790 0.966 2.269 -1.18 -0.03", "O13 -0.974 -1.801 2.271 -1.18 -0.03", "O14 -0.964 2.746 2.254 -1.17 -0.02", "O15 -2.750 0.959 2.254 -1.17 -0.01", "Ti16 0.447 -0.440 -3.604 +2.35 +0.01", "O17 1.334 -1.338 3.769 -1.14 +0.25", "O18 -3.293 3.288 0.802 -1.16 +0.18"]}, "references": {"Al_Ti(-1)": "One Al lies on a 6-fold site of Ti, with 6 O at 1.91 to 1.95 Å.", "F_O(+1)": "One F lies on a 3-fold site of O, with 3 Ti at 2.11 to 2.12 Å and 1 O at 2.54 Å."}, "primitive_cell_Å": ["0.0000 0.0000 2.9532", "4.5962 0.0000 0.0000", "0.0000 4.5962 0.0000"], "supercell_matrix": [[3, 0, 2], [-3, 2, 0], [-3, 0, 2]], "nearest_image_Å": 12.8}, "run_times": ["r²SCAN relaxation in VASP, with core levels and a triplet's single point, 3 runs (144 atoms): 824 to 1,325 s each on 16 vCPUs (AMD EPYC, Intel Xeon).", "r²SCAN relaxation of the perfect cell in VASP, with core levels and Bader charges (144 atoms): 364 s on 16 vCPUs (AMD EPYC).", "r²SCAN single point in VASP, and its Bader charges in critic2, 4 runs (144 atoms): 256 to 319 s each on 16 vCPUs (AMD EPYC).", "r²SCAN single points without a core hole and with each, in VASP, from a semilocal warm-up, 5 runs (144 atoms): 408 to 1,950 s each on 16 vCPUs (AMD EPYC, Intel Xeon).", "HSE06 single point without a core hole, in VASP, from a semilocal warm-up, 4 runs (144 atoms): 1,307 to 2,590 s each on 16 vCPUs (AMD EPYC, Intel Xeon).", "HSE06 single point with a core hole, in VASP, from a semilocal warm-up, 7 runs (144 atoms): 1,819 to 15,310 s each on 16 vCPUs (AMD EPYC, Intel Xeon).", "PBEsol single points without a core hole and with each, in VASP, from a semilocal warm-up, 5 runs (144 atoms): 221 to 857 s each on 16 vCPUs (AMD EPYC, Intel Xeon).", "PBEsol single point without a core hole, in VASP, from a semilocal warm-up (144 atoms): 177 s on 16 vCPUs (AMD EPYC)."]}